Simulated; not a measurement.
{"formula": "BaZrSe3", "space_group": "P6_3/mmc", "property": "Seebeck coefficient against doping and temperature", "of": {"carriers": "holes"}, "method": {"name": "Boltzmann equation at a constant relaxation time, on HSE06's bands with spin–orbit coupling, as our own script fitted them to its levels and r²SCAN's", "program": "The DFT code and BoltzTraP2 26.3.1", "known_error": "In our tests on five undoped semimetals at 300 K, it had the wrong sign in two, and missed the measured coefficients by 8 to 79 μV/K, while it gave another, Fe₂VAl, a false gap of about 1 eV. In later tests with the DFT code on ScAs and WSi₂, whose bands overlap by over 1 eV, it had the right signs, and missed their small coefficients by up to 7 μV/K. In our tests on 16 doped crystals with gaps under 1 eV in r²SCAN, it missed 66 measured coefficients by 20 μV/K in the median, and nine in ten by under 70."}, "notes": ["BoltzTraP2 interpolated the bands from 107 k-points that symmetry leaves distinct, and misses further points near the edges by about 3 meV.", "Each mass is that of one parabolic band with as many holes and the same conductivity or Seebeck coefficient. Those are of the holes alone, and count the undoped crystal's own among them.", "The values without an axis are for grains of all orientations side by side.", "While one sign of carrier conducts, the coefficient depends on how the relaxation time changes with energy, and not on its length. The second set of values has scattering in proportion to the density of states, which in doped crystals missed measurements by more, nearly always falling short, and sometimes had the wrong sign.", "Doping only moves the Fermi level in the static crystal's bands, which is crude at 10²¹ per cm³. Phonon drag and polarons are left out, and whether the crystal can be so doped or so heated isn't calculated.", "The remaining notes are on the crystal's structure and ground state.", "A real form can lie above another if it is made at high pressure or temperature. DFT can also misrank two forms, as r²SCAN puts rutile above anatase, and hcp Co above bcc."], "caution": "Some of these results are doubtful; see the notes after them.", "values": {"net_doping_per_cm3": [1e+18, 1e+19, 1e+20, 1e+21], "seebeck_coefficient_microvolt_per_K": {"300 K": [60, 184, 121, 47], "600 K": [19, 78, 193, 102], "900 K": [15, 39, 184, 144]}, "seebeck_coefficient_with_scattering_by_density_of_states_microvolt_per_K": {"300 K": [-52, 15, 7, -3], "600 K": [-72, -70, -5, 22], "900 K": [-58, -59, -46, 37]}, "seebeck_coefficient_by_axis_microvolt_per_K": {"a": {"300 K": [96, 188, 116, 46], "600 K": [71, 124, 192, 102], "900 K": [99, 119, 211, 142]}, "c": {"300 K": [-138, 125, 173, 51], "600 K": [-134, -89, 201, 106], "900 K": [-157, -141, 63, 151]}}, "conductivity_over_relaxation_time_1e18_per_ohm_m_s": {"300 K": [0.54, 0.98, 5.4, 36], "600 K": [1.9, 1.9, 5.0, 36], "900 K": [4.0, 4.0, 5.6, 35]}, "conductivity_over_relaxation_time_by_axis_1e18_per_ohm_m_s": {"a": {"300 K": [0.68, 1.4, 7.3, 45], "600 K": [2.1, 2.3, 6.6, 45], "900 K": [4.0, 4.1, 6.9, 44]}, "c": {"300 K": [0.24, 0.21, 1.5, 18], "600 K": [1.4, 1.2, 1.9, 17], "900 K": [4.0, 3.7, 3.1, 17]}}, "undoped_seebeck_coefficient_microvolt_per_K": {"300 K": 24, "600 K": 12, "900 K": 12}, "undoped_seebeck_coefficient_with_scattering_by_density_of_states_microvolt_per_K": {"300 K": -64, "600 K": -72, "900 K": -58}, "undoped_seebeck_coefficient_by_axis_microvolt_per_K": {"a": {"300 K": 62, "600 K": 65, "900 K": 96}, "c": {"300 K": -159, "600 K": -138, "900 K": -158}}, "undoped_conductivity_over_relaxation_time_1e18_per_ohm_m_s": {"300 K": 0.53, "600 K": 1.9, "900 K": 4.0}, "undoped_conductivity_over_relaxation_time_by_axis_1e18_per_ohm_m_s": {"a": {"300 K": 0.65, "600 K": 2.1, "900 K": 4.0}, "c": {"300 K": 0.27, "600 K": 1.5, "900 K": 4.0}}, "undoped_carriers_of_each_sign_per_cm3": {"300 K": 2.5e+18, "600 K": 1.3e+19, "900 K": 3.5e+19}, "fermi_level_below_the_valence_band_top_eV": {"300 K": [-0.02, 0.02, 0.1, 0.3], "600 K": [-0.05, -0.03, 0.06, 0.27], "900 K": [-0.09, -0.08, 0.01, 0.25]}, "conductivity_mass_in_electron_masses": {"300 K": [0.3, 0.33, 0.52, 0.79], "600 K": [0.52, 0.53, 0.6, 0.79], "900 K": [0.65, 0.65, 0.68, 0.81]}, "seebeck_mass_in_electron_masses": {"300 K": [0.52, 0.58, 0.99, 1.6], "600 K": [0.99, 1.0, 1.2, 1.8], "900 K": [1.4, 1.4, 1.4, 1.9]}, "highest_power_factor_over_relaxation_time_1e10_W_per_m_K2_s": {"300 K": 9.2, "600 K": 37, "900 K": 72}, "doping_at_that_power_factor_per_cm3": {"300 K": 2e+20, "600 K": 1e+21, "900 K": 1e+21}, "seebeck_coefficient_at_that_power_factor_microvolt_per_K": {"300 K": 93, "600 K": 102, "900 K": 144}, "with_a_coefficient_of_at_least_100_microvolt_per_K": {"highest_power_factor_over_relaxation_time_1e10_W_per_m_K2_s": {"300 K": 9.1}, "doping_at_that_power_factor_per_cm3": {"300 K": 2e+20}, "seebeck_coefficient_at_that_power_factor_microvolt_per_K": {"300 K": 100}}, "gap_of_these_bands_eV": 0.02}, "structure": {"cell": {"a": 7.161, "c": 6.389}, "sites": [["Ba", "2c", "1/3", "2/3", 0.25], ["Zr", "2a", 0, 0, 0], ["Se", "6h", 0.8268, 0.6536, 0.25]], "relaxed_in": "r²SCAN+rVV10", "starting_structure": "a calculated one from the Materials Project"}, "ground_state": {"method": "r²SCAN+rVV10", "program": "dft", "energy_above_hull_meV_per_atom": 76, "magnetic_order": "none"}, "notes_on_the_results": {"notes": ["The bands are r²SCAN's, corrected by a fit to HSE06's own levels at 60 k-points. Near the edges the fit misses a point that is left out of it by about 20 meV, on average.", "The bands have a gap of 0.02 eV, against next to no gap or overlap in r²SCAN with spin–orbit coupling. A narrow gap or an overlap can change much with the method, and these results with it.", "Within 0.3 eV of their top, the valence bands have maxima at Γ (one valley), at a point near k = (0, 0, 0.12) (2 valleys, 0.10 eV lower) and at Γ (one valley, 0.26 eV lower). Here k is in the reciprocal axes of the conventional cell. Near the valence band's top the fit misses one of HSE06's own levels by 42 meV, so a valley there may be only the fit's, and the holes' masses and coefficients may be well off. Valleys with a barrier of under 15 meV between them count as one.", "If the real crystal has a gap, even HSE06 may leave it too narrow or closed, since the structure was relaxed without one, which can move the bonds that set it.", "The undoped crystal's own electrons and holes change the coefficient by 10 μV/K or more up to 10¹⁹ per cm³ at 300 K, up to 10²⁰ at 600 K and up to 10²⁰ at 900 K, and the second set's often at heavier doping and lower temperature too. Those values hang on the gap, and on giving electrons and holes the same relaxation time.", "The undoped values hang on the gap, and the coefficient above all on the assumption that electrons and holes have the same relaxation time. At 300, 600 and 900 K the two sets disagree even in its sign, so the bands alone don't settle it.", "The highest power factor is sought among the dopings of 10¹⁷ to 10²¹ per cm³ that give the coefficient the carriers' own sign, and leave the Fermi level within 0.5 eV of the gap. At 600 and 900 K it is still rising at one of those limits. At 300 K its coefficient is under 100 μV/K in size, so the carriers' own conduction of heat would leave a poor thermoelectric.", "The remaining notes are on the crystal's structure and ground state.", "The crystal lies 76 meV per atom above another structure of this formula, one from the Materials Project in space group Pnma.", "The ground state's bands, in r²SCAN+rVV10, touch or overlap only slightly, and that functional can close a real gap."]}, "run_times": {"this_property": ["r²SCAN single point, 3 runs (10 atoms): from 11 s (4×4×4 k-mesh) to 20 s (392 k-points) on 4 vCPUs (AMD EPYC), summing to 46 s.", "r²SCAN single point with band energies, 2 runs (10 atoms, 6×6×6 k-mesh): 12 s (bands at 93 k-points) and 14 s (bands at 224 k-points) on 16 vCPUs (AMD EPYC).", "r²SCAN single point with band energies, 2 runs (10 atoms, 6×6×6 k-mesh): 18 s (bands at 17 k-points) and 19 s (bands at 6 k-points) on 4 vCPUs (AMD EPYC).", "r²SCAN+SOC single point with band energies, 7 runs (10 atoms, 252 k-points): from 16 s (bands at 3 k-points) to 40 s (bands at 78 k-points) on 16 vCPUs (AMD EPYC), summing to 3.0 min.", "Gaussian-process model of a hybrid's correction to the bands, 5 runs: 2 s each on 4 vCPUs (AMD EPYC), summing to 10 s.", "HSE06+SOC single point with band energies, 8 runs (10 atoms, 3×3×3 k-mesh, light settings): from 3.4 min (bands at 6 k-points) to 8.2 min (bands at 9 k-points) on 32 vCPUs (AMD EPYC), summing to 39 min.", "BoltzTraP2, band interpolation and Boltzmann transport (10 atoms, 7 bands, 107 irreducible k-points): 5 s on 4 vCPUs (AMD EPYC).", "BoltzTraP2, band interpolation and search for valleys (10 atoms, 7 bands, 107 irreducible k-points): 4 s on 4 vCPUs (AMD EPYC).", "Together these used 22 vCPU-hours."]}}